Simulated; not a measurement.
{"formula": "Na2MnS3", "space_group": "C2/m", "property": "refractive index and optical absorption", "method": {"name": "r²SCAN by independent particles, moved to HSE06's gap, without excitons, local fields, phonons or spin–orbit coupling", "program": "dft", "known_error": "We have no test on magnets, and in our tests on 54 other crystals with direct gaps over 1.2 eV, it missed the refractive index measured below the gap by 3% on average."}, "notes": ["In a magnet one shift for all transitions is crude, and those within an ion's own shell, which colour many such crystals, are missing.", "The onsets share the error of HSE06's gap. In our tests on 44 magnetic insulators of 3d metals, HSE06 missed the measured gap, mostly an edge of absorption, by 0.7 eV on average, and was usually too wide.", "Coordinates of k are in the reciprocal axes of the conventional cell.", "The remaining notes are on the crystal's structure and ground state.", "r²SCAN can choose the wrong magnetic order, or give one to a crystal that really has none."], "caution": "The crystal's structure or ground state is in some doubt; see the notes after the results.", "values": {"refractive_index_at_long_wavelengths": 2.99, "electronic_permittivity": 8.95, "refractive_index_at_589_nm": 2.88, "refractive_index_at_589_nm_by_polarisation": {"along b": 3.18, "nearly perpendicular to the bc plane": 2.72, "at 9° from c": 2.83}, "birefringence_at_long_wavelengths": 0.473, "birefringence_at_589_nm": 0.46, "abbe_number": null, "onset_of_direct_absorption_at_1_per_μm_eV": 1.62, "onset_above_band_gap_eV": 0.3, "onset_of_direct_absorption_at_10_per_μm_eV": 1.78, "direct_absorption_at_589_nm_per_μm": 46, "efficiency_of_an_ideal_solar_cell_0.5_μm_thick_by_direct_absorption_percent": 23.3}, "structure": {"cell": {"a": 6.344, "b": 11.012, "c": 6.825, "beta": 108.73}, "sites": [["Na", "2a", 0, 0, 0], ["Na", "2d", 0, 0.5, 0.5], ["Na", "4g", 0, 0.3462, 0], ["Mn", "4h", 0, 0.1678, 0.5], ["S", "4i", 0.1923, 0, 0.7037], ["S", "8j", 0.2406, 0.1899, 0.2967]], "relaxed_in": "r²SCAN", "starting_structure": "a calculated one from the Alexandria database"}, "ground_state": {"method": "r²SCAN", "program": "dft", "energy_above_hull_meV_per_atom": 12, "magnetic_order": "antiferromagnetic"}, "notes_on_the_results": {"notes": ["Every transition is moved up by 0.37 eV, which makes the least direct gap 1.60 eV, as in HSE06. The band gap in HSE06 is 1.33 eV, and without phonons nothing is absorbed between the two.", "The transition across r²SCAN's least direct gap, at the zone-boundary point k = (0.5, 0.5, 0), is weak: its Kane energy 2|p|²/m is 0.24 eV, as a mean over polarisations. No transition at that point up to 3.0 eV higher has a mean Kane energy of 1 eV.", "The polarisations' onsets lie close together: their spread, from where one reaches 1 per μm to where all do, is 0.04 eV.", "Up to 9 eV, the mean ε₂, smoothed by 0.1 eV, has peaks of 14 at 2.0 eV, 10 at 2.7 eV, 8.6 at 3.5 eV and 5.7 at 4.8 eV.", "Light of 589 nm lies above the direct gap, so the index there is the real part of a complex one, which we haven't tested and which can change fast with the wavelength. The mean index doesn't rise from 656 nm to 486, where it is 4.24 and 3.11, so it has no Abbe number.", "Sunlight (AM1.5G) offers 35.3 mA/cm² above the band gap of 1.33 eV, of which a film 500 nm thick on a mirror, with no reflection at its front, absorbs 24.8 by direct transitions. With only the radiative loss of a perfect absorber with that gap, a film's efficiency would be 23.3%.", "The remaining notes are on the crystal's structure and ground state.", "Without a U, the gap in r²SCAN of a compound with moments on an open d shell can be several times too narrow."]}, "run_times": {"this_property": ["HSE06 single point with band energies (12 atoms, 36 k-points, bands at 5 k-points, spin-polarised): 24 s on 16 vCPUs (AMD EPYC).", "PBEsol+U single point (12 atoms, 18 k-points, spin-polarised): 12 s on 4 vCPUs (Intel Xeon).", "HSE06 single point (12 atoms, 36 k-points, spin-polarised): 48 s on 16 vCPUs (Intel Xeon).", "r²SCAN single point with independent-particle optics (12 atoms, 180 k-points, 106 bands, k·p interpolation between the k-points, spin-polarised): 88 s on 16 vCPUs (Intel Xeon).", "r²SCAN single point with independent-particle optics (12 atoms, 180 k-points, 1 k-point for the optics, 27 empty bands, spin-polarised): 52 s on 16 vCPUs (Intel Xeon).", "Together these used 57 vCPU-minutes."]}}